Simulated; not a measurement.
{"material": "Hg₀.₃₁₂₅Mg₀.₆₈₇₅Se/InP on InP(110)", "family": "junctions between semiconductors of different families", "design": {"substrate": "InP", "face": "110", "first": "Hg0.3125Mg0.6875Se", "second": "InP"}, "junction": "Hg₀.₃₁₂₅Mg₀.₆₈₇₅Se/InP on InP(110)", "substrate": "InP", "face": "110", "method": "VASP. Each layer is strained to the substrate's lattice and relaxed in r²SCAN+rVV10. Its band edges are HSE06's, plus the shift that spin–orbit coupling gives the valence edge in r²SCAN. A superlattice of the two, relaxed in r²SCAN, lines them up. An alloy's conduction edge is the centre of its lowest unfolded valley. Its valence edge comes from the centre of its cell's three top levels, split again by the standard three-band formula, with its parents' calculated splitting under this strain and the cell's own strength of spin–orbit coupling.", "check_against_measurements": {"summary": "Against 14 measured junctions between families, the barrier for holes missed by 0.38 eV on average and by up to 0.75. Ten have germanium or its tin alloy as one side, six of them from one laboratory, and all ten steps came out too large in size. Only two join a III–V to a II–VI, and both came out about 0.2 eV too small. The other two, with silicon and copper chloride, came out 0.6 eV too small, and silicon-rich layers were left out of these rules after that was seen. Ten were measured on (001), where the offset depends on the interface's make-up, and all were calculated on (110). Barriers for electrons missed by 0.34 on average, their changes were no better than predicting none, and the gaps weren't scored.", "properties": {"barrier for holes": {"bar": "missed, with values 0.38 eV off on average against a bar of 0.34, though its error in a change is 0.17 where predicting no change has 0.49", "least_change_taken_as_resolved": "0.65 eV"}}, "failed": {"barrier for electrons": "an error in a change of 0.34 eV, against a bar of 0.17 and 0.33 for predicting no change"}}, "limits": "The atoms are at rest and the interfaces abrupt. Each layer is taken as coherent and uniform, whether or not it could be grown so. This method's gaps are mostly too small, by up to about 0.3 eV in cubic III–V compounds, 0.5 in cubic II–VI ones and 0.9 in ZnO, so it can close a narrow gap that is really open. Real interfaces between families mix and dope each other, which is left out. Against the centre of the top levels in cells of 256 atoms, in r²SCAN without spin–orbit coupling, an alloy's valence edge was mostly within 0.04 eV, but up to 0.12 too low in alloys of very unlike anions, whose highest, partly localised level lay up to 0.18 above it. The small cell also mixes the valleys, so the conduction edge can lie 0.3 eV above the cell's lowest level, and is then uncertain by about 0.1.", "definition": "A barrier is the step in energy that a carrier meets in passing from the first layer into the second, as the mean of the superlattice's two interfaces. For electrons it is the second layer's conduction edge less the first's, and for holes the first layer's valence edge less the second's.", "barriers_eV": {"HSE06": {"electrons": 0.041, "holes": -0.605}, "HSE06 with spin–orbit coupling": {"electrons": 0.041, "holes": -0.555}}, "alignment_as_calculated": "of type II, with electrons in the first layer and holes in the second, whose edges lie 1.34 eV apart, though its smaller barrier is near enough to zero for the method's error to change the type", "first_layer": {"material": "Hg0.3125Mg0.6875Se", "cell": "one special quasirandom structure of 32 atoms", "unstrained_a_by_Vegards_law_A": 6.005, "mean_strain_in_plane_percent": -2.0, "strain_along_growth_axis_percent": 1.97, "mean_tensile_stress_in_plane_GPa": -1.4, "mean_bond_lengths_A": {"Hg–Se": 2.653, "Mg–Se": 2.554}, "band_gap_eV": {"HSE06": 1.976, "HSE06 with spin–orbit coupling": 1.898}, "HSE06_valleys_above_conduction_edge_eV": {"Γ": [0.0], "L": [1.75, 1.55, 1.21, 1.25], "X": [1.82, 1.81, 1.72], "Δ": [1.96, 1.95, 1.84]}, "splitting_of_top_two_valence_bands_from_its_parents_under_this_strain_eV": 0.097, "small_cells_own_highest_level_above_the_valence_edge_eV": 0.033, "structure_before_relaxing": {"cell_A": [[8.323, 0.0, 0.0], [0.0, 11.77, 0.0], [0.0, 0.0, 8.596]], "symbols": ["Hg", "Se", "Mg", "Se", "Hg", "Se", "Hg", "Se", "Mg", "Se", "Hg", "Se", "Mg", "Se", "Mg", "Se", "Hg", "Se", "Mg", "Se", "Mg", "Se", "Mg", "Se", "Mg", "Se", "Mg", "Se", "Mg", "Se", "Mg", "Se"], "positions_A": [[0.0, 0.0, 1.074], [0.0, 1.471, 3.223], [2.081, 2.942, 3.223], [2.081, 4.414, 1.074], [0.0, 0.0, 5.372], [0.0, 1.471, 7.521], [2.081, 2.942, 7.521], [2.081, 4.414, 5.372], [0.0, 5.885, 1.074], [0.0, 7.356, 3.223], [2.081, 8.828, 3.223], [2.081, 10.299, 1.074], [0.0, 5.885, 5.372], [0.0, 7.356, 7.521], [2.081, 8.828, 7.521], [2.081, 10.299, 5.372], [4.161, 0.0, 1.074], [4.161, 1.471, 3.223], [6.242, 2.942, 3.223], [6.242, 4.414, 1.074], [4.161, 0.0, 5.372], [4.161, 1.471, 7.521], [6.242, 2.942, 7.521], [6.242, 4.414, 5.372], [4.161, 5.885, 1.074], [4.161, 7.356, 3.223], [6.242, 8.828, 3.223], [6.242, 10.299, 1.074], [4.161, 5.885, 5.372], [4.161, 7.356, 7.521], [6.242, 8.828, 7.521], [6.242, 10.299, 5.372]]}, "structure_after_relaxing": {"cell_A": [[8.323, 0.0, 0.0], [0.0, 11.77, 0.0], [0.0, 0.0, 8.659]], "symbols": ["Hg", "Se", "Mg", "Se", "Hg", "Se", "Hg", "Se", "Mg", "Se", "Hg", "Se", "Mg", "Se", "Mg", "Se", "Hg", "Se", "Mg", "Se", "Mg", "Se", "Mg", "Se", "Mg", "Se", "Mg", "Se", "Mg", "Se", "Mg", "Se"], "positions_A": [[-0.018, 0.032, 1.083], [-0.003, 1.553, 3.246], [2.096, 2.988, 3.235], [2.083, 4.467, 1.152], [-0.045, 0.006, 5.402], [-0.055, 1.533, 7.57], [2.112, 3.054, 7.553], [2.082, 4.484, 5.311], [-0.017, 5.907, 1.092], [-0.08, 7.267, 3.262], [2.094, 8.793, 3.27], [2.089, 10.206, 1.025], [-0.019, 5.907, 5.428], [-0.006, 7.299, 7.582], [2.079, 8.771, 7.563], [2.132, 10.263, 5.485], [4.183, 0.06, 1.096], [4.169, 1.508, 3.321], [6.233, 3.01, 3.237], [6.237, 4.401, 1.08], [4.162, 0.027, 5.411], [4.243, 1.477, 7.512], [6.236, 3.052, 7.569], [6.244, 4.402, 5.402], [4.174, 5.909, 1.087], [4.258, 7.251, 3.256], [6.243, 8.836, 3.258], [6.238, 10.14, 1.074], [4.183, 5.906, 5.427], [4.161, 7.291, 7.582], [6.238, 8.788, 7.562], [6.146, 10.193, 5.417]]}}, "second_layer": {"material": "InP", "cell": "four atoms", "unstrained_a_by_Vegards_law_A": 5.885, "mean_strain_in_plane_percent": 0.0, "strain_along_growth_axis_percent": -0.0, "mean_tensile_stress_in_plane_GPa": -0.0, "mean_bond_lengths_A": {"In–P": 2.548}, "band_gap_eV": {"HSE06": 1.411, "HSE06 with spin–orbit coupling": 1.384}, "HSE06_valleys_above_conduction_edge_eV": {"Γ": [0.0], "L": [0.81, 0.81, 0.81, 0.81], "X": [0.97, 0.97, 0.97], "Δ": [1.04, 1.04, 1.04]}, "r2SCAN_splitting_of_top_two_valence_bands_eV": 0.0, "structure_before_relaxing": {"cell_A": [[4.161, 0.0, 0.0], [0.0, 5.885, 0.0], [0.0, 0.0, 4.161]], "symbols": ["In", "P", "In", "P"], "positions_A": [[0.0, 0.0, 1.04], [0.0, 1.471, 3.121], [2.081, 2.942, 3.121], [2.081, 4.414, 1.04]]}, "structure_after_relaxing": {"cell_A": [[4.161, 0.0, 0.0], [0.0, 5.885, 0.0], [0.0, 0.0, 4.161]], "symbols": ["In", "P", "In", "P"], "positions_A": [[0.0, 0.0, 1.04], [0.0, 1.471, 3.121], [2.081, 2.942, 3.121], [2.081, 4.414, 1.04]]}}, "superlattice_before_relaxing": {"cell_A": [[8.323, 0.0, 0.0], [0.0, 11.77, 0.0], [0.0, 0.0, 33.964]], "symbols": ["Hg", "Se", "Mg", "Se", "Hg", "Se", "Hg", "Se", "Mg", "Se", "Hg", "Se", "Mg", "Se", "Mg", "Se", "Hg", "Se", "Mg", "Se", "Mg", "Se", "Mg", "Se", "Mg", "Se", "Mg", "Se", "Mg", "Se", "Mg", "Se", "Hg", "Se", "Mg", "Se", "Hg", "Se", "Hg", "Se", "Mg", "Se", "Hg", "Se", "Mg", "Se", "Mg", "Se", "Hg", "Se", "Mg", "Se", "Mg", "Se", "Mg", "Se", "Mg", "Se", "Mg", "Se", "Mg", "Se", "Mg", "Se", "In", "P", "In", "P", "In", "P", "In", "P", "In", "P", "In", "P", "In", "P", "In", "P", "In", "P", "In", "P", "In", "P", "In", "P", "In", "P", "In", "P", "In", "P", "In", "P", "In", "P", "In", "P", "In", "P", "In", "P", "In", "P", "In", "P", "In", "P", "In", "P", "In", "P", "In", "P", "In", "P", "In", "P", "In", "P", "In", "P", "In", "P", "In", "P"], "positions_A": [[8.305, 0.032, 1.083], [8.319, 1.553, 3.246], [2.096, 2.988, 3.235], [2.083, 4.467, 1.152], [8.278, 0.006, 5.402], [8.268, 1.533, 7.57], [2.112, 3.054, 7.553], [2.082, 4.484, 5.311], [8.305, 5.907, 1.092], [8.242, 7.267, 3.262], [2.094, 8.793, 3.27], [2.089, 10.206, 1.025], [8.304, 5.907, 5.428], [8.317, 7.299, 7.582], [2.079, 8.771, 7.563], [2.132, 10.263, 5.485], [4.183, 0.06, 1.096], [4.169, 1.508, 3.321], [6.233, 3.01, 3.237], [6.237, 4.401, 1.08], [4.162, 0.027, 5.411], [4.243, 1.477, 7.512], [6.236, 3.052, 7.569], [6.244, 4.402, 5.402], [4.174, 5.909, 1.087], [4.258, 7.251, 3.256], [6.243, 8.836, 3.258], [6.238, 10.14, 1.074], [4.183, 5.906, 5.427], [4.161, 7.291, 7.582], [6.238, 8.788, 7.562], [6.146, 10.193, 5.417], [8.305, 0.032, 9.742], [8.319, 1.553, 11.905], [2.096, 2.988, 11.894], [2.083, 4.467, 9.811], [8.278, 0.006, 14.062], [8.268, 1.533, 16.229], [2.112, 3.054, 16.212], [2.082, 4.484, 13.971], [8.305, 5.907, 9.751], [8.242, 7.267, 11.921], [2.094, 8.793, 11.93], [2.089, 10.206, 9.685], [8.304, 5.907, 14.088], [8.317, 7.299, 16.242], [2.079, 8.771, 16.223], [2.132, 10.263, 14.145], [4.183, 0.06, 9.755], [4.169, 1.508, 11.981], [6.233, 3.01, 11.896], [6.237, 4.401, 9.739], [4.162, 0.027, 14.07], [4.243, 1.477, 16.172], [6.236, 3.052, 16.228], [6.244, 4.402, 14.061], [4.174, 5.909, 9.746], [4.258, 7.251, 11.916], [6.243, 8.836, 11.918], [6.238, 10.14, 9.733], [4.183, 5.906, 14.086], [4.161, 7.291, 16.241], [6.238, 8.788, 16.221], [6.146, 10.193, 14.077], [0.0, 0.0, 18.359], [0.0, 1.471, 20.44], [2.081, 2.942, 20.44], [2.081, 4.414, 18.359], [0.0, 0.0, 22.52], [0.0, 1.471, 24.601], [2.081, 2.942, 24.601], [2.081, 4.414, 22.52], [0.0, 0.0, 26.682], [0.0, 1.471, 28.762], [2.081, 2.942, 28.762], [2.081, 4.414, 26.682], [0.0, 0.0, 30.843], [0.0, 1.471, 32.924], [2.081, 2.942, 32.924], [2.081, 4.414, 30.843], [0.0, 5.885, 18.359], [0.0, 7.356, 20.44], [2.081, 8.828, 20.44], [2.081, 10.299, 18.359], [0.0, 5.885, 22.52], [0.0, 7.356, 24.601], [2.081, 8.828, 24.601], [2.081, 10.299, 22.52], [0.0, 5.885, 26.682], [0.0, 7.356, 28.762], [2.081, 8.828, 28.762], [2.081, 10.299, 26.682], [0.0, 5.885, 30.843], [0.0, 7.356, 32.924], [2.081, 8.828, 32.924], [2.081, 10.299, 30.843], [4.161, 0.0, 18.359], [4.161, 1.471, 20.44], [6.242, 2.942, 20.44], [6.242, 4.414, 18.359], [4.161, 0.0, 22.52], [4.161, 1.471, 24.601], [6.242, 2.942, 24.601], [6.242, 4.414, 22.52], [4.161, 0.0, 26.682], [4.161, 1.471, 28.762], [6.242, 2.942, 28.762], [6.242, 4.414, 26.682], [4.161, 0.0, 30.843], [4.161, 1.471, 32.924], [6.242, 2.942, 32.924], [6.242, 4.414, 30.843], [4.161, 5.885, 18.359], [4.161, 7.356, 20.44], [6.242, 8.828, 20.44], [6.242, 10.299, 18.359], [4.161, 5.885, 22.52], [4.161, 7.356, 24.601], [6.242, 8.828, 24.601], [6.242, 10.299, 22.52], [4.161, 5.885, 26.682], [4.161, 7.356, 28.762], [6.242, 8.828, 28.762], [6.242, 10.299, 26.682], [4.161, 5.885, 30.843], [4.161, 7.356, 32.924], [6.242, 8.828, 32.924], [6.242, 10.299, 30.843]]}, "superlattice_after_relaxing": {"cell_A": [[8.323, 0.0, 0.0], [0.0, 11.77, 0.0], [0.0, 0.0, 33.964]], "symbols": ["Hg", "Se", "Mg", "Se", "Hg", "Se", "Hg", "Se", "Mg", "Se", "Hg", "Se", "Mg", "Se", "Mg", "Se", "Hg", "Se", "Mg", "Se", "Mg", "Se", "Mg", "Se", "Mg", "Se", "Mg", "Se", "Mg", "Se", "Mg", "Se", "Hg", "Se", "Mg", "Se", "Hg", "Se", "Hg", "Se", "Mg", "Se", "Hg", "Se", "Mg", "Se", "Mg", "Se", "Hg", "Se", "Mg", "Se", "Mg", "Se", "Mg", "Se", "Mg", "Se", "Mg", "Se", "Mg", "Se", "Mg", "Se", "In", "P", "In", "P", "In", "P", "In", "P", "In", "P", "In", "P", "In", "P", "In", "P", "In", "P", "In", "P", "In", "P", "In", "P", "In", "P", "In", "P", "In", "P", "In", "P", "In", "P", "In", "P", "In", "P", "In", "P", "In", "P", "In", "P", "In", "P", "In", "P", "In", "P", "In", "P", "In", "P", "In", "P", "In", "P", "In", "P", "In", "P", "In", "P"], "positions_A": [[8.303, 0.158, 0.889], [8.315, 1.478, 3.245], [2.096, 2.889, 3.276], [2.083, 4.37, 1.14], [8.279, -0.056, 5.4], [8.267, 1.466, 7.578], [2.11, 2.997, 7.558], [2.083, 4.433, 5.314], [8.318, 5.881, 1.097], [8.239, 7.194, 3.285], [2.097, 8.718, 3.294], [2.084, 10.249, 1.122], [8.296, 5.837, 5.45], [8.311, 7.238, 7.591], [2.076, 8.699, 7.583], [2.128, 10.187, 5.511], [4.178, 0.185, 0.935], [4.163, 1.423, 3.345], [6.222, 2.909, 3.304], [6.241, 4.355, 1.141], [4.162, -0.065, 5.413], [4.231, 1.399, 7.51], [6.224, 2.961, 7.588], [6.242, 4.336, 5.436], [4.167, 5.879, 1.079], [4.264, 7.176, 3.27], [6.247, 8.769, 3.271], [6.238, 10.206, 1.16], [4.19, 5.84, 5.445], [4.162, 7.232, 7.591], [6.235, 8.727, 7.573], [6.151, 10.118, 5.43], [8.301, -0.029, 9.757], [8.309, 1.505, 11.917], [2.094, 2.919, 11.901], [2.084, 4.407, 9.82], [8.287, -0.043, 14.074], [8.308, 1.472, 16.266], [2.124, 3.152, 16.406], [2.084, 4.375, 14.001], [8.298, 5.833, 9.738], [8.236, 7.176, 11.921], [2.095, 8.694, 11.917], [2.083, 10.137, 9.694], [8.313, 5.804, 14.072], [8.314, 7.311, 16.176], [2.076, 8.809, 16.254], [2.132, 10.197, 14.112], [4.181, -0.009, 9.757], [4.166, 1.453, 11.977], [6.221, 2.955, 11.902], [6.235, 4.329, 9.741], [4.153, -0.04, 14.046], [4.191, 1.394, 16.175], [6.223, 2.939, 16.222], [6.241, 4.322, 14.075], [4.182, 5.838, 9.737], [4.266, 7.164, 11.919], [6.248, 8.753, 11.914], [6.238, 10.07, 9.743], [4.173, 5.81, 14.078], [4.161, 7.305, 16.191], [6.236, 8.829, 16.228], [6.147, 10.149, 14.04], [-0.002, -0.053, 18.43], [-0.005, 1.526, 20.427], [2.083, 2.979, 20.446], [2.086, 4.528, 18.43], [0.004, 0.066, 22.518], [0.003, 1.542, 24.593], [2.084, 3.013, 24.602], [2.083, 4.473, 22.518], [0.001, 0.066, 26.666], [0.001, 1.53, 28.75], [2.083, 3.004, 28.758], [2.083, 4.482, 26.685], [0.002, 0.043, 30.82], [0.001, 1.57, 32.851], [2.084, 2.994, 32.832], [2.082, 4.517, 30.815], [-0.051, 5.885, 18.439], [-0.005, 7.437, 20.444], [2.081, 8.909, 20.401], [2.08, 10.291, 18.28], [-0.001, 5.944, 22.515], [0.002, 7.417, 24.597], [2.083, 8.89, 24.589], [2.082, 10.359, 22.506], [0.001, 5.954, 26.687], [0.001, 7.432, 28.764], [2.082, 8.902, 28.76], [2.082, 10.365, 26.673], [0.002, 5.992, 30.869], [0.002, 7.34, 33.012], [2.081, 8.778, 32.888], [2.081, 10.346, 30.87], [4.166, -0.056, 18.408], [4.169, 1.523, 20.408], [6.243, 3.011, 20.396], [6.238, 4.406, 18.273], [4.162, 0.065, 22.506], [4.162, 1.539, 24.588], [6.243, 3.01, 24.586], [6.243, 4.468, 22.497], [4.164, 0.066, 26.667], [4.163, 1.527, 28.757], [6.243, 3.006, 28.752], [6.243, 4.478, 26.673], [4.162, 0.041, 30.833], [4.164, 1.565, 32.872], [6.242, 2.994, 32.824], [6.243, 4.52, 30.809], [4.214, 5.894, 18.457], [4.171, 7.446, 20.455], [6.247, 8.921, 20.417], [6.245, 10.281, 18.28], [4.166, 5.946, 22.519], [4.163, 7.418, 24.6], [6.244, 8.89, 24.595], [6.245, 10.367, 22.518], [4.164, 5.954, 26.687], [4.163, 7.433, 28.761], [6.244, 8.902, 28.768], [6.244, 10.364, 26.679], [4.162, 5.992, 30.864], [4.161, 7.343, 33.002], [6.243, 8.775, 32.894], [6.244, 10.346, 30.879]]}, "run_times": ["r²SCAN+rVV10 relaxation of a strained layer in VASP, 2 runs (4 to 32 atoms): 53 to 2,764 s each on 16 vCPUs (AMD EPYC, Intel Xeon).", "r²SCAN and HSE06 levels of a strained layer in VASP, 2 runs (4 to 32 atoms): 90 to 1,441 s each on 16 vCPUs (AMD EPYC, Intel Xeon).", "r²SCAN levels of a strained layer, without and with spin–orbit coupling, in VASP, 2 runs (4 to 32 atoms): 52 to 827 s each on 16 vCPUs (AMD EPYC, Intel Xeon).", "r²SCAN relaxation of the superlattice in VASP (128 atoms): 4,529 s on 60 vCPUs (AMD EPYC)."]}